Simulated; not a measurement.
{"formula": "Na6MgH8", "space_group": "Fm-3m", "property": "effective masses", "method": {"name": "r²SCAN without spin–orbit coupling or phonons, as the bare bands' conductivity masses, averaged over each edge's carriers at 300 K", "program": "The DFT code and BoltzTraP2 26.3.1", "known_error": "In our tests against HSE06 with spin–orbit coupling, r²SCAN's mean masses were 8% off for the electrons of 12 semiconductors and 13% off for the holes of nine, which were mostly too light."}, "notes": ["The distance to the next band is the least at one k-point, among the states within 0.1 eV of the edge.", "The remaining notes are on the crystal's structure and ground state.", "The gap in r²SCAN is typically 20 to 30% too narrow, by our tests."], "values": {"electron_mass_mₑ": 1.1, "electron_density_of_states_mass_mₑ": 1.2, "effective_density_of_conduction_states_at_300_K_per_cm3": 3.1e+19, "conduction_bottom_at": "Γ", "distance_to_the_next_conduction_band_eV": 0.41, "hole_mass_mₑ": 1.9, "hole_density_of_states_mass_mₑ": 4.1, "effective_density_of_valence_states_at_300_K_per_cm3": 2.1e+20, "valence_top_at": "X", "distance_to_the_next_valence_band_eV": 0.24}, "structure": {"cell": {"a": 9.401}, "sites": [["Na", "24d", 0, 0.25, 0.25], ["Mg", "4a", 0, 0, 0], ["H", "8c", 0.25, 0.25, 0.25], ["H", "24e", 0.2136, 0, 0]], "relaxed_in": "r²SCAN", "starting_structure": "a calculated one, made by putting other elements into a structure from the Materials Project or the Crystallography Open Database and relaxing it with the learned potential PET-OMat"}, "ground_state": {"method": "r²SCAN", "program": "dft", "energy_above_hull_meV_per_atom": 5, "magnetic_order": "none"}, "run_times": {"this_property": ["r²SCAN single point with band energies (15 atoms, 4×4×4 k-mesh, bands at 20 k-points): 5 s on 4 vCPUs (AMD EPYC).", "r²SCAN single point with band energies, 4 runs (15 atoms, 4×4×4 k-mesh): from 3 s (bands at 80 k-points) to 6 s (bands at 320 k-points) on 16 vCPUs (AMD EPYC), summing to 19 s.", "BoltzTraP2, band interpolation and Boltzmann transport (15 atoms, 6 bands, 180 irreducible k-points): 4 s on 4 vCPUs (AMD EPYC).", "Together these used 5.7 vCPU-minutes."]}}